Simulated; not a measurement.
{"formula": "WS2", "space_group": "P6_3/mmc", "property": "lattice thermal conductivity", "of": {"temperature_K": 600}, "method": {"name": "the phonons' Boltzmann equation with three-phonon, four-phonon and isotope scattering, and wave-like tunnelling between branches, on forces from r²SCAN+rVV10", "program": "The DFT code, phono3py 4.13 and FourPhonon 1.3, with our own scripts for the force constants", "known_error": "In our test of r²SCAN+rVV10 near 300 K on 14 crystals of layers or chains, and none of molecules, it was typically a factor of 1.4 from the measured value, and mostly too high."}, "notes": ["The conductivity is a mean over directions, for the perfect lattice as it is at 0 K, whether or not that survives to this temperature.", "The force constants were fitted to the forces in 92 randomly displaced supercells, with Born charges found by perturbation theory with r²SCAN.", "Across weak bonds the value is the least sure: in three layered crystals, other random supercells moved it by 11 to 24%, and the ratio of the best direction to the worst by up to 37%.", "The strongest bonds set the cubic forces' share, which says little of a loosely held atom.", "The carriers' medians are weighted by the heat that each mode carries, and that of the free path needn't be the product of the other two. These medians follow whichever modes still carry the heat, so more scattering can raise them.", "The carriers' speed along a direction is only its part that way, and the figures that name no direction are of the mean.", "Branches are counted from the lowest at each wavevector.", "The phonons' mesh has 2,205 wavevectors, and a listed mode's share of the heat is that of all its equivalent wavevectors together. The modes nearest Γ also stand for the longer waves that the mesh misses, so their shares, and those of the lowest frequencies, depend on the mesh.", "The grains' walls are taken to scatter every phonon.", "Wavevectors q are in the reciprocal axes of the conventional cell.", "The values leave out spin–orbit coupling.", "The remaining notes are on the crystal's structure and ground state.", "The gap in r²SCAN+rVV10 is typically 20 to 30% too narrow, by our tests."], "structure": {"cell": {"a": 3.17, "c": 12.492}, "sites": [["W", "2c", "1/3", "2/3", 0.25], ["S", "4f", "1/3", "2/3", 0.6249]], "relaxed_in": "r²SCAN+rVV10", "starting_structure": "a measured one from the Crystallography Open Database"}, "values": {"conductivity_W_per_m_K": 64, "conductivity_by_axis_W_per_m_K": {"a": 94, "b": 94, "c": 1.9}, "isotopically_pure_conductivity_W_per_m_K": 73, "conductivity_in_100_nm_grains_W_per_m_K": 25, "lattice_thermal_diffusivity_mm2_per_s": 29, "isochoric_heat_capacity_MJ_per_m3_K": 2.19, "heat_carriers": {"median_free_path_nm": 170, "median_speed_km_per_s": 2.9, "median_lifetime_ps": 33, "percent_of_heat_capacity_that_carries_half_the_heat": 6.0}, "heat_carriers_along_the_best_direction": {"median_speed_km_per_s": 2.4, "median_lifetime_ps": 33, "percent_of_heat_capacity_that_carries_half_the_heat": 3.7}, "heat_carriers_along_the_worst_direction": {"median_speed_km_per_s": 1.4, "median_lifetime_ps": 68, "percent_of_heat_capacity_that_carries_half_the_heat": 0.1}, "frequency_below_which_heat_is_carried_cm-1": {"50%": 107, "90%": 147}, "percent_of_heat_by_frequency_cm-1": {"0 to 40": 7, "40 to 60": 8, "60 to 80": 10, "80 to 100": 18, "100 to 120": 20, "120 to 140": 22, "140 to 160": 10, "over 160": 5}, "percent_of_heat_by_branch": {"1": 14, "2": 13, "3": 16, "4": 18, "5": 19, "6": 17, "7 to 18": 2}, "modes_that_carry_the_most_heat": [{"branch": 5, "at": "q = (2/21, 1/21, 1/5)", "equivalent_wavevectors": 24, "frequency_cm-1": 85, "speed_km_per_s": 4.8, "lifetime_ps": 37, "percent_of_heat": 1.1}, {"branch": 5, "at": "q = (2/21, 1/21, 2/5)", "equivalent_wavevectors": 24, "frequency_cm-1": 86, "speed_km_per_s": 4.7, "lifetime_ps": 39, "percent_of_heat": 1.1}, {"branch": 6, "at": "q = (2/21, 1/21, 2/5)", "equivalent_wavevectors": 24, "frequency_cm-1": 86, "speed_km_per_s": 4.6, "lifetime_ps": 41, "percent_of_heat": 1.1}, {"branch": 4, "at": "q = (1/21, 0, 1/5)", "equivalent_wavevectors": 12, "frequency_cm-1": 35, "speed_km_per_s": 5.6, "lifetime_ps": 61, "percent_of_heat": 1.1}, {"branch": 6, "at": "q = (2/21, 1/21, 1/5)", "equivalent_wavevectors": 24, "frequency_cm-1": 87, "speed_km_per_s": 4.6, "lifetime_ps": 39, "percent_of_heat": 1.0}, {"branch": 5, "at": "q = (1/7, 1/21, 2/5)", "equivalent_wavevectors": 24, "frequency_cm-1": 110, "speed_km_per_s": 4.0, "lifetime_ps": 40, "percent_of_heat": 0.7}, {"branch": 6, "at": "q = (1/7, 1/21, 2/5)", "equivalent_wavevectors": 24, "frequency_cm-1": 111, "speed_km_per_s": 4.0, "lifetime_ps": 40, "percent_of_heat": 0.7}, {"branch": 5, "at": "q = (1/7, 1/21, 1/5)", "equivalent_wavevectors": 24, "frequency_cm-1": 110, "speed_km_per_s": 4.1, "lifetime_ps": 38, "percent_of_heat": 0.7}], "heat_capacity_weighted_anharmonic_linewidth_percent_of_frequency": 0.33, "cubic_forces_at_classical_thermal_displacements_percent_of_harmonic": 16, "four_phonon_percent_of_heat_carrying_phonons_scattering": 10, "tunnelling_percent_of_conductivity": 0}, "measured": ["The measured thermal conductivity of the lattice is 2.9 W/(m K), along c, at room temperature, by frequency-domain thermoreflectance, on a single-crystal flake 2.8 μm thick (Xu et al., Nano Letters, 2025).", "The measured thermal conductivity of the lattice is 124 W/(m K), in the basal plane, at room temperature, on a single crystal (quoted by Lindroth and Erhart, arXiv:1605.07067, 2016).", "Defects scatter too, so a real sample's value tends to lie below a perfect crystal's."], "ground_state": {"method": "r²SCAN+rVV10", "program": "dft", "energy_above_hull_meV_per_atom": 0, "magnetic_order": "none"}, "notes_on_the_results": {"notes": ["The conductivity would be 27% higher without four-phonon scattering, and 40% lower in the relaxation-time approximation. The rise without four-phonon scattering is more than those collisions' share suggests, partly since it rests on modes with little other scattering, which are sampled coarsely.", "A separate calculation of its harmonic spectrum, by frozen waves, found no imaginary mode at its own wavevectors."]}, "run_times": {"this_property": ["Drawing of randomly displaced supercells: 1 s on 4 vCPUs (AMD EPYC).", "r²SCAN+rVV10 single point, 64 runs: from 10 s (24 atoms, 24 k-points) to 34 s (30 atoms, 24 k-points) on 16 vCPUs, summing to 22 min.", "r²SCAN+rVV10 single point, 32 runs: from 24 s (18 atoms, 18 k-points) to 48 s (24 atoms, 18 k-points) on 4 vCPUs, summing to 18 min.", "r²SCAN DFPT permittivity and Born charges with their ground state (6 atoms, 243 k-points, 400-point k-mesh for the field's response in a reduced basis): 63 s on 4 vCPUs (AMD EPYC).", "phono3py and FourPhonon, phonon Boltzmann transport with three-phonon scattering and randomly sampled four-phonon processes, after a fit of force constants to given forces (6 atoms, 2,205 three-phonon q-points): 4.4 min on 16 vCPUs (Intel Xeon).", "Together these used 8.4 vCPU-hours."]}}